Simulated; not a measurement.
{"material": "amorphous Y₀.₉Al₀.₁O₁.₅ on Si", "family": "amorphous insulators on silicon, germanium and other cubic channels", "design": {"channel": "Si", "host": "Y", "guest": "Al", "share": 0.1, "nitrogen": 0}, "what": "one periodic stack of amorphous Y₀.₉Al₀.₁O₁.₅ and Si(001), with two interfaces", "formula": "Al4Y40O82Si88", "method": "A stack is periodic, with two abrupt interfaces on Si(001), and has no native oxide, interlayer, hydrogen or fixed charge. The insulator has just enough extra anions to take the electrons of the faces' cut bonds. The insulator was melted and quenched between the faces by the learned potential PET-MAD, with every mass set to 25 u, under restraints that keep the channel whole, its back bonds free of anions, the anions apart and the film unpolarised. Then r²SCAN relaxed it for up to about eight steps at one k-point, with the channel's inner planes held, and lined up the two sides by the potentials at their atoms. The insulator's edges are medians over 6 cells of the glass alone, which PET-MAD quenched and r²SCAN relaxed. They are from PBE0 with 1/ε∞ of exact exchange, in one snapshot of PET-MAD's zero-point and 300 K vibrations. The channel's edges are HSE06's at r²SCAN's lattice, with the valence edge raised as spin–orbit coupling raises r²SCAN's. The code is our DFT code, but for the channel's lattice and spin–orbit shift and the glass's ε∞, which are VASP's.", "check_against_measurements": {"summary": "This method failed its check, against internal photoemission from one group on 12 channels and photoemission from seven groups on silicon. Between channels, a change in the insulator's conduction edge over the channel's valence edge was 0.68 eV off (root mean square), where 0.5 was allowed and predicting no change gives 0.70. A change of insulator was 0.69 eV off for electrons, against 0.64, and 0.87 for holes, against 0.92. Without silica, both were about twice as far off as predicting no change. Against internal photoemission, the conduction edges of insulators other than silica lay 0.5 eV too low on silicon, on average, and 0.5 eV too high on germanium. Barriers for holes were 0.7 eV too high on average, and Al₂O₃'s and HfO₂'s on silicon 0.9 to 2.3 eV too high. Nine of the alloy channels weren't compared, SiGe among them. The channel's gap, which the barrier for electrons subtracts, is unchecked, as are the density, the permittivity and the bonds.", "properties": {}}, "caveats": ["The potential feels no long-range field, and it sets where the ions near the interface end up, and so the interface's dipole. Melting eight pairs again in r²SCAN moved their mean barriers by up to 0.7 eV, and the standard errors leave that out.", "A stack has a gap if r²SCAN gives it over 0.3 eV at its one k-point. The others are averaged in, and the mean is unsound if they are the majority.", "By our own rule, a cell is partly crystallised if its cations' strongest Bragg peak is over half a perfect crystal's. Glassy ones have 0.15 to 0.4 of it, and some lie between.", "The hybrid's gaps of these glasses can miss those of real films by about 2 eV either way. Silica's is 9.9 eV against a measured 8.9 (Afanas'ev and Stesmans, 2000)."], "against_photoemission": "This very pair wasn't compared. In the check's Y₂O₃ on Si, the insulator's conduction edge over the channel's valence edge is 0.13 eV below the median of 2 series of measurements (whose values span 0.4 eV), and the barrier for holes is 0.14 eV below the median of 2 series of measurements (whose values span 0.8 eV). This design may miss by another amount.", "this_stack": {"electron_barrier_ev": 1.984, "hole_barrier_ev": 2.742, "r2scan_gap_at_one_k_point_ev": 1.196}, "mean_of_all_stacks": {"electron_barrier_ev": 1.835, "hole_barrier_ev": 2.892, "percent_with_a_gap": 100.0}, "partly_crystallised": false, "strongest_bragg_peak_of_the_cations": 0.332, "mean_atom_of_the_channel_faces": {"bonds_to_insulator_anions": 2.0, "bonds_to_insulator_cations": 0.0, "bonds_along_the_face": 0.0, "share_with_under_four_bonds": 0.0}, "largest_force_left_ev_angstrom": 0.224, "quench_ps": 13.8, "structure_from_learned_potential": {"lattice_angstrom": [[10.88, 0.0, 0.0], [0.0, 10.88, 0.0], [0.0, 0.0, 31.302]], "sites_fractional": [["Si", 0.9921, 0.9737, 0.4351], ["Si", 0.266, 0.2798, 0.4413], ["Si", 0.9763, 0.477, 0.4326], ["Si", 0.2734, 0.7639, 0.4325], ["Si", 0.4834, 0.9795, 0.441], ["Si", 0.7721, 0.2647, 0.436], ["Si", 0.4961, 0.4703, 0.441], ["Si", 0.7845, 0.7612, 0.4392], ["Si", 0.1254, 0.3715, 0.3924], ["Si", 0.3733, 0.126, 0.3977], ["Si", 0.1305, 0.8718, 0.3895], ["Si", 0.3888, 0.6183, 0.3948], ["Si", 0.6279, 0.3685, 0.3922], ["Si", 0.8789, 0.1187, 0.3939], ["Si", 0.6319, 0.8736, 0.3976], ["Si", 0.8745, 0.6228, 0.3902], ["Si", 0.0006, 0.2462, 0.3487], ["Si", 0.253, 0.0048, 0.3489], ["Si", 0.0014, 0.7481, 0.3472], ["Si", 0.2519, 0.502, 0.3496], ["Si", 0.4978, 0.2457, 0.3497], ["Si", 0.7482, 0.9999, 0.3499], ["Si", 0.5059, 0.7504, 0.3504], ["Si", 0.7467, 0.4988, 0.3478], ["Si", 0.125, 0.125, 0.3041], ["Si", 0.375, 0.375, 0.3041], ["Si", 0.125, 0.625, 0.3041], ["Si", 0.375, 0.875, 0.3041], ["Si", 0.625, 0.125, 0.3041], ["Si", 0.875, 0.375, 0.3041], ["Si", 0.625, 0.625, 0.3041], ["Si", 0.875, 0.875, 0.3041], ["Si", 0.0, 0.0, 0.2607], ["Si", 0.25, 0.25, 0.2607], ["Si", 0.0, 0.5, 0.2607], ["Si", 0.25, 0.75, 0.2607], ["Si", 0.5, 0.0, 0.2607], ["Si", 0.75, 0.25, 0.2607], ["Si", 0.5, 0.5, 0.2607], ["Si", 0.75, 0.75, 0.2607], ["Si", 0.125, 0.375, 0.2172], ["Si", 0.375, 0.125, 0.2172], ["Si", 0.125, 0.875, 0.2172], ["Si", 0.375, 0.625, 0.2172], ["Si", 0.625, 0.375, 0.2172], ["Si", 0.875, 0.125, 0.2172], ["Si", 0.625, 0.875, 0.2172], ["Si", 0.875, 0.625, 0.2172], ["Si", 0.0, 0.25, 0.1738], ["Si", 0.25, 0.0, 0.1738], ["Si", 0.0, 0.75, 0.1738], ["Si", 0.25, 0.5, 0.1738], ["Si", 0.5, 0.25, 0.1738], ["Si", 0.75, 0.0, 0.1738], ["Si", 0.5, 0.75, 0.1738], ["Si", 0.75, 0.5, 0.1738], ["Si", 0.125, 0.125, 0.1303], ["Si", 0.375, 0.375, 0.1303], ["Si", 0.125, 0.625, 0.1303], ["Si", 0.375, 0.875, 0.1303], ["Si", 0.625, 0.125, 0.1303], ["Si", 0.875, 0.375, 0.1303], ["Si", 0.625, 0.625, 0.1303], ["Si", 0.875, 0.875, 0.1303], ["Si", 0.9933, 0.0055, 0.0858], ["Si", 0.2415, 0.2567, 0.0863], ["Si", 0.003, 0.4999, 0.0844], ["Si", 0.2427, 0.7518, 0.087], ["Si", 0.5033, 0.0016, 0.0884], ["Si", 0.7444, 0.2508, 0.0867], ["Si", 0.4944, 0.5073, 0.0865], ["Si", 0.7491, 0.7469, 0.0867], ["Si", 0.1207, 0.3747, 0.036], ["Si", 0.378, 0.1328, 0.0488], ["Si", 0.1173, 0.8771, 0.0434], ["Si", 0.36, 0.6253, 0.0423], ["Si", 0.6213, 0.3822, 0.0446], ["Si", 0.8561, 0.1199, 0.041], ["Si", 0.6202, 0.8709, 0.0447], ["Si", 0.8747, 0.6253, 0.0417], ["Si", 0.962, 0.2604, 0.9987], ["Si", 0.2696, 0.9914, 0.0088], ["Si", 0.9737, 0.7746, 0.9987], ["Si", 0.2678, 0.4878, 0.991], ["Si", 0.4747, 0.2789, 0.0039], ["Si", 0.7497, 0.9686, 0.9955], ["Si", 0.4684, 0.7732, 0.0042], ["Si", 0.7652, 0.4799, 0.0], ["O", 0.2379, 0.0703, 0.9669], ["O", 0.7184, 0.2739, 0.5789], ["Y", 0.8639, 0.6064, 0.7867], ["O", 0.5566, 0.492, 0.4877], ["Y", 0.5067, 0.3557, 0.9032], ["O", 0.0746, 0.3394, 0.6438], ["O", 0.7886, 0.6498, 0.7262], ["Y", 0.031, 0.717, 0.5101], ["O", 0.0434, 0.889, 0.8879], ["O", 0.8257, 0.4793, 0.6511], ["Y", 0.1108, 0.4236, 0.5322], ["O", 0.864, 0.1578, 0.6602], ["O", 0.8698, 0.8797, 0.9863], ["Y", 0.655, 0.805, 0.7113], ["Y", 0.0397, 0.2015, 0.693], ["Y", 0.9158, 0.6506, 0.8972], ["O", 0.5223, 0.9121, 0.8828], ["O", 0.285, 0.949, 0.8965], ["O", 0.364, 0.4092, 0.8554], ["Y", 0.3137, 0.2141, 0.8316], ["O", 0.0498, 0.0269, 0.4778], ["Y", 0.9636, 0.2632, 0.7947], ["O", 0.4392, 0.1889, 0.7758], ["O", 0.1318, 0.1442, 0.5733], ["O", 0.984, 0.1934, 0.9527], ["O", 0.0146, 0.7389, 0.6739], ["O", 0.9021, 0.8558, 0.4514], ["Y", 0.3409, 0.8525, 0.5249], ["O", 0.034, 0.533, 0.4762], ["O", 0.0212, 0.955, 0.6225], ["O", 0.2122, 0.2617, 0.4892], ["O", 0.233, 0.5402, 0.944], ["O", 0.3181, 0.5902, 0.774], ["O", 0.3769, 0.3804, 0.449], ["Y", 0.8127, 0.9627, 0.6254], ["O", 0.0229, 0.8606, 0.7815], ["O", 0.1093, 0.6348, 0.8656], ["O", 0.4663, 0.8979, 0.6897], ["O", 0.3468, 0.1965, 0.6266], ["O", 0.9284, 0.3844, 0.5501], ["Y", 0.4692, 0.468, 0.5553], ["O", 0.1513, 0.3348, 0.8109], ["Y", 0.0243, 0.9015, 0.7145], ["Y", 0.1933, 0.448, 0.7501], ["O", 0.3652, 0.9994, 0.5711], ["O", 0.4909, 0.4396, 0.626], ["O", 0.5262, 0.2193, 0.9598], ["Y", 0.4876, 0.8822, 0.6176], ["O", 0.6093, 0.235, 0.6934], ["Y", 0.3294, 0.7076, 0.6933], ["O", 0.6759, 0.7823, 0.6286], ["Y", 0.4389, 0.0496, 0.9307], ["O", 0.8456, 0.4195, 0.815], ["Y", 0.3149, 0.1937, 0.5497], ["Y", 0.1732, 0.729, 0.7957], ["O", 0.3751, 0.871, 0.4502], ["Y", 0.9223, 0.9323, 0.835], ["Y", 0.3618, 0.0005, 0.7365], ["Y", 0.1082, 0.0787, 0.9109], ["O", 0.1804, 0.0507, 0.6969], ["O", 0.8556, 0.3646, 0.9838], ["Y", 0.6477, 0.5677, 0.643], ["O", 0.3749, 0.8898, 0.9887], ["Al", 0.3808, 0.8933, 0.8553], ["O", 0.2779, 0.8175, 0.6332], ["Y", 0.1595, 0.4329, 0.8811], ["O", 0.1976, 0.5509, 0.6827], ["Y", 0.7496, 0.4039, 0.5241], ["Y", 0.0846, 0.7543, 0.6084], ["Y", 0.218, 0.0249, 0.6248], ["Y", 0.5497, 0.2325, 0.626], ["Y", 0.6467, 0.1118, 0.5376], ["O", 0.3743, 0.9859, 0.8105], ["O", 0.5126, 0.7159, 0.9598], ["O", 0.7276, 0.7521, 0.9122], ["Y", 0.5043, 0.3382, 0.7378], ["O", 0.7115, 0.216, 0.788], ["O", 0.6815, 0.3189, 0.8727], ["O", 0.3334, 0.7414, 0.8501], ["O", 0.0492, 0.5975, 0.763], ["Y", 0.5866, 0.068, 0.8174], ["O", 0.9445, 0.1085, 0.7496], ["Al", 0.6197, 0.6415, 0.928], ["O", 0.7406, 0.9876, 0.8586], ["O", 0.6742, 0.988, 0.9501], ["O", 0.6247, 0.9681, 0.7587], ["O", 0.1458, 0.86, 0.5472], ["O", 0.9642, 0.4494, 0.8996], ["O", 0.5008, 0.27, 0.5492], ["O", 0.2104, 0.2356, 0.8923], ["O", 0.8094, 0.0103, 0.5548], ["O", 0.01, 0.3621, 0.7332], ["O", 0.5848, 0.4505, 0.7944], ["O", 0.3224, 0.3421, 0.7114], ["Y", 0.0101, 0.0117, 0.546], ["O", 0.9066, 0.7719, 0.5647], ["Y", 0.8863, 0.3209, 0.6152], ["O", 0.9628, 0.154, 0.859], ["Y", 0.4471, 0.5705, 0.8276], ["O", 0.5456, 0.5555, 0.8896], ["O", 0.812, 0.9278, 0.6962], ["O", 0.758, 0.6994, 0.4852], ["O", 0.7197, 0.2283, 0.483], ["O", 0.1082, 0.6043, 0.5598], ["Y", 0.7495, 0.1088, 0.7234], ["Al", 0.6782, 0.9015, 0.9], ["Al", 0.6978, 0.3556, 0.8173], ["O", 0.222, 0.7232, 0.4788], ["O", 0.8606, 0.7328, 0.8382], ["O", 0.2834, 0.3988, 0.5683], ["O", 0.0297, 0.7176, 0.955], ["O", 0.2483, 0.8327, 0.7402], ["O", 0.3816, 0.3861, 0.9829], ["O", 0.6684, 0.5482, 0.5686], ["Y", 0.2721, 0.3886, 0.6427], ["O", 0.5241, 0.6451, 0.6924], ["O", 0.8667, 0.3808, 0.4509], ["Y", 0.8637, 0.2859, 0.9015], ["O", 0.5157, 0.0143, 0.4902], ["Y", 0.1945, 0.7568, 0.9098], ["Y", 0.7082, 0.7376, 0.5524], ["Y", 0.9741, 0.5538, 0.6917], ["O", 0.6114, 0.0414, 0.6092], ["O", 0.7132, 0.5334, 0.9553], ["O", 0.494, 0.7639, 0.5574], ["O", 0.4686, 0.167, 0.8746]]}, "structure_after_r2scan": {"lattice_angstrom": [[10.88, 0.0, 0.0], [0.0, 10.88, 0.0], [0.0, 0.0, 31.302]], "sites_fractional": [["Si", 0.9929, 0.9703, 0.4329], ["Si", 0.2716, 0.2816, 0.4405], ["Si", 0.9857, 0.4897, 0.4299], ["Si", 0.2796, 0.77, 0.433], ["Si", 0.493, 0.9836, 0.4396], ["Si", 0.7792, 0.2754, 0.4336], ["Si", 0.5013, 0.4717, 0.4405], ["Si", 0.7855, 0.754, 0.4365], ["Si", 0.1318, 0.3751, 0.3922], ["Si", 0.378, 0.1282, 0.3975], ["Si", 0.1348, 0.8718, 0.3887], ["Si", 0.3921, 0.6213, 0.3957], ["Si", 0.6302, 0.3715, 0.3909], ["Si", 0.8825, 0.1219, 0.3941], ["Si", 0.634, 0.8721, 0.3966], ["Si", 0.8778, 0.6248, 0.3868], ["Si", 0.0039, 0.2495, 0.3487], ["Si", 0.256, 0.0067, 0.3486], ["Si", 0.0045, 0.7515, 0.3458], ["Si", 0.2559, 0.5049, 0.3494], ["Si", 0.4994, 0.2479, 0.349], ["Si", 0.751, 0.0011, 0.3497], ["Si", 0.5064, 0.7512, 0.3497], ["Si", 0.748, 0.4996, 0.3464], ["Si", 0.125, 0.125, 0.3041], ["Si", 0.375, 0.375, 0.3041], ["Si", 0.125, 0.625, 0.3041], ["Si", 0.375, 0.875, 0.3041], ["Si", 0.625, 0.125, 0.3041], ["Si", 0.875, 0.375, 0.3041], ["Si", 0.625, 0.625, 0.3041], ["Si", 0.875, 0.875, 0.3041], ["Si", 0.0, 0.0, 0.2607], ["Si", 0.25, 0.25, 0.2607], ["Si", 0.0, 0.5, 0.2607], ["Si", 0.25, 0.75, 0.2607], ["Si", 0.5, 0.0, 0.2607], ["Si", 0.75, 0.25, 0.2607], ["Si", 0.5, 0.5, 0.2607], ["Si", 0.75, 0.75, 0.2607], ["Si", 0.125, 0.375, 0.2172], ["Si", 0.375, 0.125, 0.2172], ["Si", 0.125, 0.875, 0.2172], ["Si", 0.375, 0.625, 0.2172], ["Si", 0.625, 0.375, 0.2172], ["Si", 0.875, 0.125, 0.2172], ["Si", 0.625, 0.875, 0.2172], ["Si", 0.875, 0.625, 0.2172], ["Si", 0.0, 0.25, 0.1738], ["Si", 0.25, 0.0, 0.1738], ["Si", 0.0, 0.75, 0.1738], ["Si", 0.25, 0.5, 0.1738], ["Si", 0.5, 0.25, 0.1738], ["Si", 0.75, 0.0, 0.1738], ["Si", 0.5, 0.75, 0.1738], ["Si", 0.75, 0.5, 0.1738], ["Si", 0.125, 0.125, 0.1303], ["Si", 0.375, 0.375, 0.1303], ["Si", 0.125, 0.625, 0.1303], ["Si", 0.375, 0.875, 0.1303], ["Si", 0.625, 0.125, 0.1303], ["Si", 0.875, 0.375, 0.1303], ["Si", 0.625, 0.625, 0.1303], ["Si", 0.875, 0.875, 0.1303], ["Si", 0.9958, 0.0036, 0.0859], ["Si", 0.244, 0.252, 0.0849], ["Si", 0.0008, 0.5005, 0.0841], ["Si", 0.2444, 0.7504, 0.0876], ["Si", 0.4988, 0.0038, 0.0863], ["Si", 0.7461, 0.2507, 0.0867], ["Si", 0.4957, 0.505, 0.0865], ["Si", 0.7495, 0.747, 0.0859], ["Si", 0.12, 0.3733, 0.0373], ["Si", 0.3694, 0.126, 0.0414], ["Si", 0.1173, 0.8713, 0.0437], ["Si", 0.3609, 0.624, 0.0431], ["Si", 0.6213, 0.3785, 0.0437], ["Si", 0.8612, 0.1211, 0.0417], ["Si", 0.6198, 0.872, 0.0442], ["Si", 0.8744, 0.6247, 0.0391], ["Si", 0.965, 0.2613, 0.9984], ["Si", 0.2609, 0.9729, 0.0016], ["Si", 0.9772, 0.7749, 0.9961], ["Si", 0.2646, 0.4852, 0.9939], ["Si", 0.4753, 0.2786, 0.001], ["Si", 0.7564, 0.9724, 0.9979], ["Si", 0.4699, 0.7684, 0.0039], ["Si", 0.7622, 0.4786, 0.9982], ["O", 0.2122, 0.0108, 0.9539], ["O", 0.7106, 0.3233, 0.5701], ["Y", 0.8732, 0.6335, 0.7729], ["O", 0.5662, 0.4921, 0.4868], ["Y", 0.5204, 0.3751, 0.8999], ["O", 0.0831, 0.3585, 0.6419], ["O", 0.7596, 0.6545, 0.7164], ["Y", 0.0334, 0.7496, 0.5071], ["O", 0.0323, 0.906, 0.8729], ["O", 0.8395, 0.4693, 0.6452], ["Y", 0.1265, 0.4519, 0.5297], ["O", 0.876, 0.1673, 0.6598], ["O", 0.8735, 0.8816, 0.9877], ["Y", 0.6638, 0.8289, 0.7123], ["Y", 0.0505, 0.2096, 0.6905], ["Y", 0.9129, 0.6679, 0.8906], ["O", 0.5107, 0.9305, 0.8898], ["O", 0.2784, 0.9967, 0.8703], ["O", 0.362, 0.4309, 0.8569], ["Y", 0.3147, 0.2393, 0.8331], ["O", 0.0505, 0.0025, 0.4786], ["Y", 0.9713, 0.2933, 0.7935], ["O", 0.4232, 0.1767, 0.7763], ["O", 0.1385, 0.1525, 0.5785], ["O", 0.991, 0.2031, 0.9511], ["O", 0.0222, 0.7247, 0.6697], ["O", 0.8984, 0.8543, 0.4467], ["Y", 0.3521, 0.8673, 0.5249], ["O", 0.0331, 0.5534, 0.4741], ["O", 0.0361, 0.9539, 0.6277], ["O", 0.2157, 0.2628, 0.4884], ["O", 0.2221, 0.5292, 0.947], ["O", 0.3239, 0.6161, 0.7698], ["O", 0.3821, 0.3821, 0.449], ["Y", 0.8236, 0.9704, 0.6208], ["O", 0.989, 0.8321, 0.77], ["O", 0.1086, 0.6511, 0.8635], ["O", 0.4882, 0.9416, 0.6927], ["O", 0.3543, 0.2054, 0.6279], ["O", 0.9512, 0.3849, 0.5442], ["Y", 0.5093, 0.4503, 0.5576], ["O", 0.1587, 0.3548, 0.8112], ["Y", 0.0331, 0.8951, 0.705], ["Y", 0.2112, 0.4579, 0.7494], ["O", 0.3716, 0.0082, 0.5723], ["O", 0.5134, 0.4387, 0.6282], ["O", 0.5208, 0.2316, 0.954], ["Y", 0.5025, 0.8784, 0.6203], ["O", 0.6147, 0.2211, 0.6935], ["Y", 0.3329, 0.7137, 0.695], ["O", 0.6973, 0.795, 0.6209], ["Y", 0.4013, 0.0865, 0.9212], ["O", 0.8394, 0.4462, 0.8001], ["Y", 0.314, 0.2029, 0.5503], ["Y", 0.1652, 0.7377, 0.7929], ["O", 0.3803, 0.8798, 0.4494], ["Y", 0.8822, 0.9262, 0.8193], ["Y", 0.3569, 0.0107, 0.7367], ["Y", 0.0903, 0.096, 0.9005], ["O", 0.1882, 0.0619, 0.6958], ["O", 0.8575, 0.3656, 0.9827], ["Y", 0.674, 0.5845, 0.6433], ["O", 0.3725, 0.8765, 0.9862], ["Al", 0.3969, 0.9001, 0.8495], ["O", 0.2882, 0.826, 0.6362], ["Y", 0.1603, 0.4538, 0.885], ["O", 0.22, 0.5554, 0.6792], ["Y", 0.7804, 0.4404, 0.5171], ["Y", 0.1044, 0.7654, 0.608], ["Y", 0.2326, 0.0324, 0.6259], ["Y", 0.5544, 0.2267, 0.6279], ["Y", 0.662, 0.1387, 0.5364], ["O", 0.4493, 0.9384, 0.7993], ["O", 0.5185, 0.703, 0.9617], ["O", 0.728, 0.7657, 0.9128], ["Y", 0.5157, 0.3202, 0.7402], ["O", 0.6942, 0.2364, 0.7827], ["O", 0.6931, 0.3427, 0.8673], ["O", 0.3289, 0.7553, 0.851], ["O", 0.0636, 0.5976, 0.758], ["Y", 0.598, 0.0763, 0.8166], ["O", 0.9558, 0.131, 0.7512], ["Al", 0.6261, 0.648, 0.9269], ["O", 0.7362, 0.9976, 0.8616], ["O", 0.6913, 0.004, 0.9526], ["O", 0.7113, 0.9669, 0.7693], ["O", 0.1585, 0.8715, 0.5489], ["O", 0.9603, 0.4702, 0.8956], ["O", 0.5022, 0.2512, 0.5526], ["O", 0.2335, 0.2372, 0.8975], ["O", 0.847, 0.1063, 0.5661], ["O", 0.0335, 0.3705, 0.7296], ["O", 0.5683, 0.4566, 0.7924], ["O", 0.3409, 0.3525, 0.7109], ["Y", 0.0191, 0.0275, 0.5465], ["O", 0.8986, 0.8418, 0.5554], ["Y", 0.8921, 0.304, 0.6051], ["O", 0.964, 0.2027, 0.859], ["Y", 0.4463, 0.5894, 0.8265], ["O", 0.5562, 0.5731, 0.8847], ["O", 0.8207, 0.9366, 0.6908], ["O", 0.7696, 0.6894, 0.4832], ["O", 0.7297, 0.25, 0.4816], ["O", 0.0852, 0.625, 0.5583], ["Y", 0.7709, 0.1173, 0.7224], ["Al", 0.6719, 0.9182, 0.9046], ["Al", 0.6984, 0.378, 0.8121], ["O", 0.228, 0.7329, 0.4798], ["O", 0.8397, 0.7331, 0.8312], ["O", 0.3024, 0.4142, 0.5662], ["O", 0.0293, 0.7378, 0.949], ["O", 0.2335, 0.8463, 0.738], ["O", 0.3812, 0.3894, 0.9851], ["O", 0.6874, 0.5692, 0.5672], ["Y", 0.2934, 0.3973, 0.6415], ["O", 0.523, 0.7003, 0.6748], ["O", 0.8746, 0.393, 0.446], ["Y", 0.8587, 0.3107, 0.905], ["O", 0.5353, 0.0185, 0.488], ["Y", 0.1807, 0.8013, 0.9022], ["Y", 0.7051, 0.754, 0.5491], ["Y", 0.005, 0.5247, 0.6795], ["O", 0.6265, 0.0446, 0.6044], ["O", 0.7085, 0.5226, 0.9515], ["O", 0.5028, 0.7803, 0.5566], ["O", 0.4811, 0.1903, 0.8681]]}, "definitions": "The barrier for holes is the channel's valence edge less the insulator's, and that for electrons is the insulator's conduction edge less the channel's. By our own rule, the glass's valence edge passes over one filled level for every 20 anions, which in oxides usually puts it 0.2 to 0.7 eV under the highest, and with nitrogen can put it further. Its conduction edge passes over up to as many empty levels that are spread over fewer than ten atoms.", "run_times": ["r²SCAN and HSE06 on the channel's crystal in our DFT code (8 atoms): 26 s on 16 vCPUs (Intel Xeon).", "melt, quench and vibrations of the glass with PET-MAD, 6 runs (100 atoms): 1,407 to 1,757 s each on 4 vCPUs (AMD EPYC).", "r²SCAN relaxation of the glass in our DFT code, 6 runs (100 atoms): 154 to 314 s each on 16 vCPUs (AMD EPYC).", "levels of the glass in our DFT code, once with HSE06 and twice with dielectric-dependent PBE0, 6 runs (100 atoms): 286 to 358 s each on 16 vCPUs (AMD EPYC, Intel Xeon).", "melt and quench of the insulator on the channel with PET-MAD, 10 runs (214 atoms): 982 to 1,627 s each on 16 vCPUs (AMD EPYC).", "r²SCAN relaxation of the stack in our DFT code, 10 runs (214 atoms): 129 to 300 s each on 16 vCPUs (AMD EPYC, Intel Xeon)."]}